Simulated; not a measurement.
{"formula": "LaAlUO6", "space_group": "P-31c", "property": "refractive index and optical absorption", "method": {"name": "r²SCAN by independent particles, moved to HSE06's gap, without excitons, local fields, phonons or spin–orbit coupling", "program": "dft", "known_error": "In our tests on 54 crystals with direct gaps over 1.2 eV, it missed the refractive index measured below the gap by 3% on average, while Abbe numbers were about a quarter too high, and absorption near the edge was often only half the measured."}, "notes": ["The onsets share the error of HSE06's gap. In our three tests on gaps that end in an empty f level, HSE06 without spin–orbit coupling lay 0 to 1.1 eV above the measured optical gap.", "The remaining notes are on the crystal's structure and ground state.", "Where empty 5f levels set the gap, that in r²SCAN can be far narrower than a hybrid functional's, and we haven't tested it against measurement.", "With spin–orbit coupling a gap in r²SCAN is usually too narrow, so it needn't be nearer the real one than the gap without."], "caution": "Some of these results are doubtful; see the notes after them.", "values": {"refractive_index_at_long_wavelengths": 1.99, "electronic_permittivity": 3.97, "refractive_index_at_589_nm": 2.04, "refractive_index_at_589_nm_by_polarisation": {"across c": 2.07, "along c": 1.98}, "birefringence_at_long_wavelengths": 0.086, "birefringence_at_589_nm": 0.094, "abbe_number": 29, "onset_of_direct_absorption_at_1_per_μm_eV": 3.97, "onset_above_band_gap_eV": 0.23, "onset_of_direct_absorption_at_10_per_μm_eV": 4.69, "direct_absorption_at_589_nm_per_μm": 0, "efficiency_of_an_ideal_solar_cell_0.5_μm_thick_by_direct_absorption_percent": 0.1}, "structure": {"cell": {"a": 5.296, "c": 10.363}, "sites": [["La", "2b", 0, 0, 0], ["Al", "2c", "1/3", "2/3", 0.25], ["U", "2d", "2/3", "1/3", 0.25], ["O", "12i", 0.022, 0.3769, 0.1457]], "relaxed_in": "r²SCAN", "starting_structure": "a calculated one from the Alexandria database"}, "ground_state": {"method": "r²SCAN", "program": "dft", "energy_above_hull_meV_per_atom": 79, "magnetic_order": "none"}, "notes_on_the_results": {"notes": ["Every transition is moved up by 1.59 eV, which makes the least direct gap 3.74 eV, as in HSE06. That is also its band gap.", "The transition across r²SCAN's least direct gap, at Γ, is forbidden or nearly so: its Kane energy 2|p|²/m is under 0.01 eV. The first transition at that point whose mean Kane energy is 1 eV or more lies 1.86 eV higher.", "The polarisations' onsets lie close together: their spread, from where one reaches 1 per μm to where all do, is 0.06 eV.", "Up to 11 eV, the mean ε₂, smoothed by 0.1 eV, has 5 peaks, of which the lowest in energy and the most prominent are 0.32 at 4.2 eV, 3.6 at 5.7 eV, 4.5 at 7.5 eV and 4.2 at 8.8 eV.", "With an empty 5f shell, the real absorption can begin far under HSE06's gap. UO₃'s begins about 1 eV under it (Wei et al., Chem. Sci. 16, 6744, 2025), and uranyl salts absorb from 2.5 eV (Skrodzki et al., Sci. Rep. 8, 11629, 2018), though our HSE06 gives UO₂F₂ a gap of 5.0 eV. If p, d or f levels of uranium form a band edge, spin–orbit coupling mixes them, which can brighten a weak or forbidden transition, though not one that parity forbids. r²SCAN misplaces the f levels of La and uranium, so the transitions from or to them are unreliable.", "Spin–orbit coupling, which is left out, narrows the least direct gap by 0.18 eV, and may move the onsets by as much."]}, "run_times": {"this_property": ["HSE06 single point with band energies (18 atoms, 48 k-points, bands at 3 k-points): 2.3 min on 16 vCPUs (Intel Xeon).", "r²SCAN single point with independent-particle optics (18 atoms, 75 k-points, 167 bands, k·p interpolation between the k-points): 86 s on 4 vCPUs (Intel Xeon).", "r²SCAN single point with independent-particle optics (18 atoms, 75 k-points, 1 k-point for the optics, 74 empty bands): 25 s on 4 vCPUs (Intel Xeon).", "Together these used 44 vCPU-minutes."]}}